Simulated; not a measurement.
{"series": "on several surfaces: EtOH replaces a surface OH with OEt, releasing H₂O", "what_changes": "the surface", "about": "These values are gathered from the members' own records, and the series may have further members that aren't given here. A pair of members is compared in the methods that have both. The methods disagree on it if two put it in opposite orders, each by more than any stated margin, and it's otherwise too close to tell if one is within that margin. Signs are counted likewise. A percentage is null where the mean size is within the margin. Agreement between methods doesn't show that they're right.", "quantities": [{"quantity": "the barrier from the lowest earlier minimum on the surface to the saddle, in eV", "methods_and_checks": [{"for": ["amorphous InGaZnO₄ with 6.9 OH per nm²", "hydroxylated monoclinic HfO₂(-111), with 2.3 terminal OH and 2.3 bridging OH per nm²", "hydroxylated α-Al₂O₃(0001), with 15.3 bridging OH per nm²"], "about": "Plane-wave PAW DFT on slabs in VASP 6.6.1, with no zero-point terms. A learned potential proposed the structures, r²SCAN+rVV10 converged them, and any other method is a single point on those. This sort of step hasn't been checked against measurements. Where 17 of our saddles' energies from the gas were set against experiments, mostly for small molecules on silicon and metals, r²SCAN+rVV10 was off by 0.38 eV on average (70% of their mean size), and too low in 16. On the same structures the error was 0.30 eV (55%) in rev-vdW-DF2, 0.28 eV (51%) in RPBE. These checks, and any counts of repeated searches, are from calculations in our DFT code, another code. On our DFT code's structures for 81 cases, VASP's barriers and energies differed from that code's by a mean 0.016 eV in r²SCAN+rVV10 (1.4% of their mean size), by 0.009 eV or less in HSE06-D3(BJ) and RPBE (under 1%), and by 0.031 eV in rev-vdW-DF2 (3%). In the 38 quickest of 64 cases that were repeated whole, r²SCAN+rVV10's values differed by a median 0.013 eV (1%). But three of those searches ended with another path or site, and had values up to fourfold, or 1.5 eV, apart. RPBE has no dispersion term, so can put a state that dispersion binds, as it does a large adsorbed molecule, far too high. The methods' agreement is therefore also counted without it."}, {"for": ["α-cristobalite SiO₂(101) with 4.9 single silanols per nm²"], "about": "Plane-wave PAW DFT on slabs in VASP 6.6.1, with no zero-point terms. A learned potential proposed the structures, r²SCAN+rVV10 converged them, and any other method is a single point on those. This sort of step hasn't been checked against measurements. Where 17 of our saddles' energies from the gas were set against experiments, mostly for small molecules on silicon and metals, r²SCAN+rVV10 was off by 0.38 eV on average (70% of their mean size), and too low in 16. On the same structures the error was 0.30 eV (55%) in rev-vdW-DF2, 0.28 eV (51%) in RPBE. These checks, and any counts of repeated searches, are from calculations in our DFT code, another code. On our DFT code's structures for 81 cases, VASP's barriers and energies differed from that code's by a mean 0.016 eV in r²SCAN+rVV10 (1.4% of their mean size), by 0.009 eV or less in HSE06-D3(BJ) and RPBE (under 1%), and by 0.031 eV in rev-vdW-DF2 (3%). In the 38 quickest of 64 cases that were repeated whole, r²SCAN+rVV10's values differed by a median 0.013 eV (1%). But three of those searches ended with another path or site, and had values up to fourfold, or 1.5 eV, apart. RPBE has no dispersion term, so can put a state that dispersion binds, as it does a large adsorbed molecule, far too high. The methods' agreement is therefore also counted without it. A value “on a cluster” is a hybrid's on the slab, corrected to the named method on a cluster that is cut from it, and so isn't independent of that hybrid's."}], "members": [{"member": "amorphous InGaZnO₄ with 6.9 OH per nm²", "note": "Its own record lists a doubt. It counts from the gas bound at another site. It lies at whichever site of one amorphous patch its own search chose, so a difference from another member can be that of their sites.", "r²SCAN+rVV10": 0.7, "HSE06-D3(BJ)": 0.75, "rev-vdW-DF2": 0.59, "RPBE": 0.45}, {"member": "hydroxylated monoclinic HfO₂(-111), with 2.3 terminal OH and 2.3 bridging OH per nm²", "note": "Only a part of the step has a saddle."}, {"member": "hydroxylated α-Al₂O₃(0001), with 15.3 bridging OH per nm²", "note": "Its own record lists a doubt.", "r²SCAN+rVV10": 2.59, "HSE06-D3(BJ)": 2.66, "rev-vdW-DF2": 2.51, "RPBE": 2.78}, {"member": "α-cristobalite SiO₂(101) with 4.9 single silanols per nm²", "r²SCAN+rVV10": 1.46, "CCSD(T) on a cluster": 1.61, "HSE06-D3(BJ)": 1.51, "rev-vdW-DF2": 1.4, "RPBE": 1.84, "ωB97M-V on a cluster": 1.52}], "agreement": {"margin": 0.03, "all methods but RPBE and CCSD(T) on a cluster and ωB97M-V on a cluster": {"on_each_member's_sign": {"agree": 3, "disagree": 0}, "on_each_pair's_order": {"agree": 3, "disagree": 0}}, "all methods": {"on_each_member's_sign": {"agree": 3, "disagree": 0}, "on_each_pair's_order": {"agree": 3, "disagree": 0}}, "HSE06-D3(BJ) against r²SCAN+rVV10": {"on_each_member's_sign": {"agree": 3, "disagree": 0}, "on_each_pair's_order": {"agree": 3, "disagree": 0}, "mean_difference": 0.0567, "mean_absolute_difference_as_percent_of_the_mean_size": 3.6, "mean_absolute_difference_in_changes_between_members_as_percent_of_their_mean_size": 1.1}, "rev-vdW-DF2 against r²SCAN+rVV10": {"on_each_member's_sign": {"agree": 3, "disagree": 0}, "on_each_pair's_order": {"agree": 3, "disagree": 0}, "mean_difference": -0.0833, "mean_absolute_difference_as_percent_of_the_mean_size": 5.3, "mean_absolute_difference_in_changes_between_members_as_percent_of_their_mean_size": 2.6}, "RPBE against r²SCAN+rVV10": {"on_each_member's_sign": {"agree": 3, "disagree": 0}, "on_each_pair's_order": {"agree": 3, "disagree": 0}, "mean_difference": 0.107, "mean_absolute_difference_as_percent_of_the_mean_size": 17.3, "mean_absolute_difference_in_changes_between_members_as_percent_of_their_mean_size": 33.3}}}, {"quantity": "the largest rise on the whole way from the reactants to the products, any desorption included, in eV", "methods_and_checks": [{"for": ["amorphous InGaZnO₄ with 6.9 OH per nm²", "hydroxylated monoclinic HfO₂(-111), with 2.3 terminal OH and 2.3 bridging OH per nm²", "hydroxylated α-Al₂O₃(0001), with 15.3 bridging OH per nm²"], "about": "Plane-wave PAW DFT on slabs in VASP 6.6.1, with no zero-point terms. A learned potential proposed the structures, r²SCAN+rVV10 converged them, and any other method is a single point on those. This sort of step hasn't been checked against measurements. Where 17 of our saddles' energies from the gas were set against experiments, mostly for small molecules on silicon and metals, r²SCAN+rVV10 was off by 0.38 eV on average (70% of their mean size), and too low in 16. On the same structures the error was 0.30 eV (55%) in rev-vdW-DF2, 0.28 eV (51%) in RPBE. These checks, and any counts of repeated searches, are from calculations in our DFT code, another code. On our DFT code's structures for 81 cases, VASP's barriers and energies differed from that code's by a mean 0.016 eV in r²SCAN+rVV10 (1.4% of their mean size), by 0.009 eV or less in HSE06-D3(BJ) and RPBE (under 1%), and by 0.031 eV in rev-vdW-DF2 (3%). In the 38 quickest of 64 cases that were repeated whole, r²SCAN+rVV10's values differed by a median 0.013 eV (1%). But three of those searches ended with another path or site, and had values up to fourfold, or 1.5 eV, apart. RPBE has no dispersion term, so can put a state that dispersion binds, as it does a large adsorbed molecule, far too high. The methods' agreement is therefore also counted without it."}, {"for": ["α-cristobalite SiO₂(101) with 4.9 single silanols per nm²"], "about": "Plane-wave PAW DFT on slabs in VASP 6.6.1, with no zero-point terms. A learned potential proposed the structures, r²SCAN+rVV10 converged them, and any other method is a single point on those. This sort of step hasn't been checked against measurements. Where 17 of our saddles' energies from the gas were set against experiments, mostly for small molecules on silicon and metals, r²SCAN+rVV10 was off by 0.38 eV on average (70% of their mean size), and too low in 16. On the same structures the error was 0.30 eV (55%) in rev-vdW-DF2, 0.28 eV (51%) in RPBE. These checks, and any counts of repeated searches, are from calculations in our DFT code, another code. On our DFT code's structures for 81 cases, VASP's barriers and energies differed from that code's by a mean 0.016 eV in r²SCAN+rVV10 (1.4% of their mean size), by 0.009 eV or less in HSE06-D3(BJ) and RPBE (under 1%), and by 0.031 eV in rev-vdW-DF2 (3%). In the 38 quickest of 64 cases that were repeated whole, r²SCAN+rVV10's values differed by a median 0.013 eV (1%). But three of those searches ended with another path or site, and had values up to fourfold, or 1.5 eV, apart. RPBE has no dispersion term, so can put a state that dispersion binds, as it does a large adsorbed molecule, far too high. The methods' agreement is therefore also counted without it. A value “on a cluster” is a hybrid's on the slab, corrected to the named method on a cluster that is cut from it, and so isn't independent of that hybrid's."}], "members": [{"member": "amorphous InGaZnO₄ with 6.9 OH per nm²", "note": "Its own record lists a doubt. It counts from the gas bound at another site. It lies at whichever site of one amorphous patch its own search chose, so a difference from another member can be that of their sites.", "r²SCAN+rVV10": 1.19, "HSE06-D3(BJ)": 1.1, "rev-vdW-DF2": 0.92, "RPBE": 0.74}, {"member": "hydroxylated monoclinic HfO₂(-111), with 2.3 terminal OH and 2.3 bridging OH per nm²", "note": "Its own record lists a doubt. It counts from the gas bound at another site.", "r²SCAN+rVV10": 1.45, "HSE06-D3(BJ)": 1.4, "rev-vdW-DF2": 1.29, "RPBE": 0.83}, {"member": "hydroxylated α-Al₂O₃(0001), with 15.3 bridging OH per nm²", "note": "Its own record lists a doubt.", "r²SCAN+rVV10": 2.59, "HSE06-D3(BJ)": 2.66, "rev-vdW-DF2": 2.51, "RPBE": 2.78}, {"member": "α-cristobalite SiO₂(101) with 4.9 single silanols per nm²", "r²SCAN+rVV10": 1.46, "CCSD(T) on a cluster": 1.61, "HSE06-D3(BJ)": 1.51, "rev-vdW-DF2": 1.4, "RPBE": 1.84, "ωB97M-V on a cluster": 1.52}], "agreement": {"margin": 0.03, "all methods but RPBE and CCSD(T) on a cluster and ωB97M-V on a cluster": {"on_each_member's_sign": {"agree": 4, "disagree": 0}, "on_each_pair's_order": {"agree": 5, "disagree": 0, "too_close_to_tell": 1}}, "all methods": {"on_each_member's_sign": {"agree": 4, "disagree": 0}, "on_each_pair's_order": {"agree": 5, "disagree": 0, "too_close_to_tell": 1}}, "HSE06-D3(BJ) against r²SCAN+rVV10": {"on_each_member's_sign": {"agree": 4, "disagree": 0}, "on_each_pair's_order": {"agree": 5, "disagree": 0, "too_close_to_tell": 1}, "mean_difference": -0.005, "mean_absolute_difference_as_percent_of_the_mean_size": 3.9, "mean_absolute_difference_in_changes_between_members_as_percent_of_their_mean_size": 13.8}, "rev-vdW-DF2 against r²SCAN+rVV10": {"on_each_member's_sign": {"agree": 4, "disagree": 0}, "on_each_pair's_order": {"agree": 5, "disagree": 0, "too_close_to_tell": 1}, "mean_difference": -0.142, "mean_absolute_difference_as_percent_of_the_mean_size": 8.5, "mean_absolute_difference_in_changes_between_members_as_percent_of_their_mean_size": 16.9}, "RPBE against r²SCAN+rVV10": {"on_each_member's_sign": {"agree": 4, "disagree": 0}, "on_each_pair's_order": {"agree": 5, "disagree": 0, "too_close_to_tell": 1}, "mean_difference": -0.125, "mean_absolute_difference_as_percent_of_the_mean_size": 24.5, "mean_absolute_difference_in_changes_between_members_as_percent_of_their_mean_size": 86.5}}}, {"quantity": "the saddle's energy from the gas, in eV", "methods_and_checks": [{"for": ["amorphous InGaZnO₄ with 6.9 OH per nm²", "hydroxylated monoclinic HfO₂(-111), with 2.3 terminal OH and 2.3 bridging OH per nm²", "hydroxylated α-Al₂O₃(0001), with 15.3 bridging OH per nm²"], "about": "Plane-wave PAW DFT on slabs in VASP 6.6.1, with no zero-point terms. A learned potential proposed the structures, r²SCAN+rVV10 converged them, and any other method is a single point on those. This sort of step hasn't been checked against measurements. Where 17 of our saddles' energies from the gas were set against experiments, mostly for small molecules on silicon and metals, r²SCAN+rVV10 was off by 0.38 eV on average (70% of their mean size), and too low in 16. On the same structures the error was 0.30 eV (55%) in rev-vdW-DF2, 0.28 eV (51%) in RPBE. These checks, and any counts of repeated searches, are from calculations in our DFT code, another code. On our DFT code's structures for 81 cases, VASP's barriers and energies differed from that code's by a mean 0.016 eV in r²SCAN+rVV10 (1.4% of their mean size), by 0.009 eV or less in HSE06-D3(BJ) and RPBE (under 1%), and by 0.031 eV in rev-vdW-DF2 (3%). In the 38 quickest of 64 cases that were repeated whole, r²SCAN+rVV10's values differed by a median 0.013 eV (1%). But three of those searches ended with another path or site, and had values up to fourfold, or 1.5 eV, apart. RPBE has no dispersion term, so can put a state that dispersion binds, as it does a large adsorbed molecule, far too high. The methods' agreement is therefore also counted without it."}, {"for": ["α-cristobalite SiO₂(101) with 4.9 single silanols per nm²"], "about": "Plane-wave PAW DFT on slabs in VASP 6.6.1, with no zero-point terms. A learned potential proposed the structures, r²SCAN+rVV10 converged them, and any other method is a single point on those. This sort of step hasn't been checked against measurements. Where 17 of our saddles' energies from the gas were set against experiments, mostly for small molecules on silicon and metals, r²SCAN+rVV10 was off by 0.38 eV on average (70% of their mean size), and too low in 16. On the same structures the error was 0.30 eV (55%) in rev-vdW-DF2, 0.28 eV (51%) in RPBE. These checks, and any counts of repeated searches, are from calculations in our DFT code, another code. On our DFT code's structures for 81 cases, VASP's barriers and energies differed from that code's by a mean 0.016 eV in r²SCAN+rVV10 (1.4% of their mean size), by 0.009 eV or less in HSE06-D3(BJ) and RPBE (under 1%), and by 0.031 eV in rev-vdW-DF2 (3%). In the 38 quickest of 64 cases that were repeated whole, r²SCAN+rVV10's values differed by a median 0.013 eV (1%). But three of those searches ended with another path or site, and had values up to fourfold, or 1.5 eV, apart. RPBE has no dispersion term, so can put a state that dispersion binds, as it does a large adsorbed molecule, far too high. The methods' agreement is therefore also counted without it. A value “on a cluster” is a hybrid's on the slab, corrected to the named method on a cluster that is cut from it, and so isn't independent of that hybrid's."}], "members": [{"member": "amorphous InGaZnO₄ with 6.9 OH per nm²", "note": "Its own record lists a doubt. It lies at whichever site of one amorphous patch its own search chose, so a difference from another member can be that of their sites.", "r²SCAN+rVV10": -0.48, "HSE06-D3(BJ)": -0.25, "rev-vdW-DF2": -0.32, "RPBE": 0.74}, {"member": "hydroxylated monoclinic HfO₂(-111), with 2.3 terminal OH and 2.3 bridging OH per nm²", "note": "Only a part of the step has a saddle."}, {"member": "hydroxylated α-Al₂O₃(0001), with 15.3 bridging OH per nm²", "note": "Its own record lists a doubt.", "r²SCAN+rVV10": 1.8, "HSE06-D3(BJ)": 1.88, "rev-vdW-DF2": 1.76, "RPBE": 2.61}, {"member": "α-cristobalite SiO₂(101) with 4.9 single silanols per nm²", "r²SCAN+rVV10": 0.58, "CCSD(T) on a cluster": 0.77, "HSE06-D3(BJ)": 0.67, "rev-vdW-DF2": 0.57, "RPBE": 1.47, "ωB97M-V on a cluster": 0.68}], "agreement": {"margin": 0.03, "all methods but RPBE and CCSD(T) on a cluster and ωB97M-V on a cluster": {"on_each_member's_sign": {"agree": 3, "disagree": 0}, "on_each_pair's_order": {"agree": 3, "disagree": 0}}, "all methods": {"on_each_member's_sign": {"agree": 2, "disagree": 1}, "on_each_pair's_order": {"agree": 3, "disagree": 0}}, "HSE06-D3(BJ) against r²SCAN+rVV10": {"on_each_member's_sign": {"agree": 3, "disagree": 0}, "on_each_pair's_order": {"agree": 3, "disagree": 0}, "mean_difference": 0.133, "mean_absolute_difference_as_percent_of_the_mean_size": 14.0, "mean_absolute_difference_in_changes_between_members_as_percent_of_their_mean_size": 6.6}, "rev-vdW-DF2 against r²SCAN+rVV10": {"on_each_member's_sign": {"agree": 3, "disagree": 0}, "on_each_pair's_order": {"agree": 3, "disagree": 0}, "mean_difference": 0.0367, "mean_absolute_difference_as_percent_of_the_mean_size": 7.3, "mean_absolute_difference_in_changes_between_members_as_percent_of_their_mean_size": 8.8}, "RPBE against r²SCAN+rVV10": {"on_each_member's_sign": {"agree": 2, "disagree": 1}, "on_each_pair's_order": {"agree": 3, "disagree": 0}, "mean_difference": 0.973, "mean_absolute_difference_as_percent_of_the_mean_size": 102.1, "mean_absolute_difference_in_changes_between_members_as_percent_of_their_mean_size": 18.0}}}, {"quantity": "the adsorption energy, in eV", "methods_and_checks": [{"for": ["amorphous InGaZnO₄ with 6.9 OH per nm²", "hydroxylated monoclinic HfO₂(-111), with 2.3 terminal OH and 2.3 bridging OH per nm²", "hydroxylated α-Al₂O₃(0001), with 15.3 bridging OH per nm²"], "about": "Plane-wave PAW DFT on slabs in VASP 6.6.1, with no zero-point terms. A learned potential proposed the structures, r²SCAN+rVV10 converged them, and any other method is a single point on those. This sort of step hasn't been checked against measurements. Where 17 of our saddles' energies from the gas were set against experiments, mostly for small molecules on silicon and metals, r²SCAN+rVV10 was off by 0.38 eV on average (70% of their mean size), and too low in 16. On the same structures the error was 0.30 eV (55%) in rev-vdW-DF2, 0.28 eV (51%) in RPBE. These checks, and any counts of repeated searches, are from calculations in our DFT code, another code. On our DFT code's structures for 81 cases, VASP's barriers and energies differed from that code's by a mean 0.016 eV in r²SCAN+rVV10 (1.4% of their mean size), by 0.009 eV or less in HSE06-D3(BJ) and RPBE (under 1%), and by 0.031 eV in rev-vdW-DF2 (3%). In the 38 quickest of 64 cases that were repeated whole, r²SCAN+rVV10's values differed by a median 0.013 eV (1%). But three of those searches ended with another path or site, and had values up to fourfold, or 1.5 eV, apart. RPBE has no dispersion term, so can put a state that dispersion binds, as it does a large adsorbed molecule, far too high. The methods' agreement is therefore also counted without it."}, {"for": ["α-cristobalite SiO₂(101) with 4.9 single silanols per nm²"], "about": "Plane-wave PAW DFT on slabs in VASP 6.6.1, with no zero-point terms. A learned potential proposed the structures, r²SCAN+rVV10 converged them, and any other method is a single point on those. This sort of step hasn't been checked against measurements. Where 17 of our saddles' energies from the gas were set against experiments, mostly for small molecules on silicon and metals, r²SCAN+rVV10 was off by 0.38 eV on average (70% of their mean size), and too low in 16. On the same structures the error was 0.30 eV (55%) in rev-vdW-DF2, 0.28 eV (51%) in RPBE. These checks, and any counts of repeated searches, are from calculations in our DFT code, another code. On our DFT code's structures for 81 cases, VASP's barriers and energies differed from that code's by a mean 0.016 eV in r²SCAN+rVV10 (1.4% of their mean size), by 0.009 eV or less in HSE06-D3(BJ) and RPBE (under 1%), and by 0.031 eV in rev-vdW-DF2 (3%). In the 38 quickest of 64 cases that were repeated whole, r²SCAN+rVV10's values differed by a median 0.013 eV (1%). But three of those searches ended with another path or site, and had values up to fourfold, or 1.5 eV, apart. RPBE has no dispersion term, so can put a state that dispersion binds, as it does a large adsorbed molecule, far too high. The methods' agreement is therefore also counted without it. A value “on a cluster” is a hybrid's on the slab, corrected to the named method on a cluster that is cut from it, and so isn't independent of that hybrid's."}], "members": [{"member": "amorphous InGaZnO₄ with 6.9 OH per nm²", "note": "Its own record lists a doubt. It lies at whichever site of one amorphous patch its own search chose, so a difference from another member can be that of their sites.", "r²SCAN+rVV10": -1.18, "HSE06-D3(BJ)": -1.0, "rev-vdW-DF2": -0.92, "RPBE": 0.29}, {"member": "hydroxylated monoclinic HfO₂(-111), with 2.3 terminal OH and 2.3 bridging OH per nm²", "note": "Its own record lists a doubt.", "r²SCAN+rVV10": -1.52, "HSE06-D3(BJ)": -1.44, "rev-vdW-DF2": -1.35, "RPBE": -0.54}, {"member": "hydroxylated α-Al₂O₃(0001), with 15.3 bridging OH per nm²", "note": "Its own record lists a doubt.", "r²SCAN+rVV10": -0.79, "HSE06-D3(BJ)": -0.78, "rev-vdW-DF2": -0.75, "RPBE": -0.18}, {"member": "α-cristobalite SiO₂(101) with 4.9 single silanols per nm²", "r²SCAN+rVV10": -0.89, "CCSD(T) on a cluster": -0.84, "HSE06-D3(BJ)": -0.84, "rev-vdW-DF2": -0.83, "RPBE": -0.37, "ωB97M-V on a cluster": -0.84}], "agreement": {"margin": 0.03, "all methods but RPBE and CCSD(T) on a cluster and ωB97M-V on a cluster": {"on_each_member's_sign": {"agree": 4, "disagree": 0}, "on_each_pair's_order": {"agree": 6, "disagree": 0}}, "all methods": {"on_each_member's_sign": {"agree": 3, "disagree": 1}, "on_each_pair's_order": {"agree": 4, "disagree": 2}}, "HSE06-D3(BJ) against r²SCAN+rVV10": {"on_each_member's_sign": {"agree": 4, "disagree": 0}, "on_each_pair's_order": {"agree": 6, "disagree": 0}, "mean_difference": 0.08, "mean_absolute_difference_as_percent_of_the_mean_size": 7.3, "mean_absolute_difference_in_changes_between_members_as_percent_of_their_mean_size": 21.8}, "rev-vdW-DF2 against r²SCAN+rVV10": {"on_each_member's_sign": {"agree": 4, "disagree": 0}, "on_each_pair's_order": {"agree": 6, "disagree": 0}, "mean_difference": 0.132, "mean_absolute_difference_as_percent_of_the_mean_size": 12.1, "mean_absolute_difference_in_changes_between_members_as_percent_of_their_mean_size": 31.0}, "RPBE against r²SCAN+rVV10": {"on_each_member's_sign": {"agree": 3, "disagree": 1}, "on_each_pair's_order": {"agree": 4, "disagree": 2}, "mean_difference": 0.895, "mean_absolute_difference_as_percent_of_the_mean_size": 81.7, "mean_absolute_difference_in_changes_between_members_as_percent_of_their_mean_size": 129.8}}}, {"quantity": "the reaction energy, in eV", "methods_and_checks": [{"for": ["amorphous InGaZnO₄ with 6.9 OH per nm²", "hydroxylated monoclinic HfO₂(-111), with 2.3 terminal OH and 2.3 bridging OH per nm²", "hydroxylated α-Al₂O₃(0001), with 15.3 bridging OH per nm²"], "about": "Plane-wave PAW DFT on slabs in VASP 6.6.1, with no zero-point terms. A learned potential proposed the structures, r²SCAN+rVV10 converged them, and any other method is a single point on those. This sort of step hasn't been checked against measurements. Where 17 of our saddles' energies from the gas were set against experiments, mostly for small molecules on silicon and metals, r²SCAN+rVV10 was off by 0.38 eV on average (70% of their mean size), and too low in 16. On the same structures the error was 0.30 eV (55%) in rev-vdW-DF2, 0.28 eV (51%) in RPBE. These checks, and any counts of repeated searches, are from calculations in our DFT code, another code. On our DFT code's structures for 81 cases, VASP's barriers and energies differed from that code's by a mean 0.016 eV in r²SCAN+rVV10 (1.4% of their mean size), by 0.009 eV or less in HSE06-D3(BJ) and RPBE (under 1%), and by 0.031 eV in rev-vdW-DF2 (3%). In the 38 quickest of 64 cases that were repeated whole, r²SCAN+rVV10's values differed by a median 0.013 eV (1%). But three of those searches ended with another path or site, and had values up to fourfold, or 1.5 eV, apart. RPBE has no dispersion term, so can put a state that dispersion binds, as it does a large adsorbed molecule, far too high. The methods' agreement is therefore also counted without it."}, {"for": ["α-cristobalite SiO₂(101) with 4.9 single silanols per nm²"], "about": "Plane-wave PAW DFT on slabs in VASP 6.6.1, with no zero-point terms. A learned potential proposed the structures, r²SCAN+rVV10 converged them, and any other method is a single point on those. This sort of step hasn't been checked against measurements. Where 17 of our saddles' energies from the gas were set against experiments, mostly for small molecules on silicon and metals, r²SCAN+rVV10 was off by 0.38 eV on average (70% of their mean size), and too low in 16. On the same structures the error was 0.30 eV (55%) in rev-vdW-DF2, 0.28 eV (51%) in RPBE. These checks, and any counts of repeated searches, are from calculations in our DFT code, another code. On our DFT code's structures for 81 cases, VASP's barriers and energies differed from that code's by a mean 0.016 eV in r²SCAN+rVV10 (1.4% of their mean size), by 0.009 eV or less in HSE06-D3(BJ) and RPBE (under 1%), and by 0.031 eV in rev-vdW-DF2 (3%). In the 38 quickest of 64 cases that were repeated whole, r²SCAN+rVV10's values differed by a median 0.013 eV (1%). But three of those searches ended with another path or site, and had values up to fourfold, or 1.5 eV, apart. RPBE has no dispersion term, so can put a state that dispersion binds, as it does a large adsorbed molecule, far too high. The methods' agreement is therefore also counted without it. A value “on a cluster” is a hybrid's on the slab, corrected to the named method on a cluster that is cut from it, and so isn't independent of that hybrid's."}], "members": [{"member": "amorphous InGaZnO₄ with 6.9 OH per nm²", "note": "Its own record lists a doubt. It lies at whichever site of one amorphous patch its own search chose, so a difference from another member can be that of their sites.", "r²SCAN+rVV10": -0.17, "HSE06-D3(BJ)": -0.18, "rev-vdW-DF2": -0.12, "RPBE": 0.39}, {"member": "hydroxylated monoclinic HfO₂(-111), with 2.3 terminal OH and 2.3 bridging OH per nm²", "note": "Its own record lists a doubt.", "r²SCAN+rVV10": -0.16, "HSE06-D3(BJ)": -0.21, "rev-vdW-DF2": -0.16, "RPBE": 0.16}, {"member": "hydroxylated α-Al₂O₃(0001), with 15.3 bridging OH per nm²", "note": "Its own record lists a doubt.", "r²SCAN+rVV10": 0.04, "HSE06-D3(BJ)": 0.02, "rev-vdW-DF2": 0.04, "RPBE": 0.57}, {"member": "α-cristobalite SiO₂(101) with 4.9 single silanols per nm²", "r²SCAN+rVV10": -0.12, "HSE06-D3(BJ)": -0.16, "rev-vdW-DF2": -0.14, "RPBE": 0.06}], "agreement": {"margin": 0.03, "all methods but RPBE": {"on_each_member's_sign": {"agree": 3, "disagree": 0, "too_close_to_tell": 1}, "on_each_pair's_order": {"agree": 3, "disagree": 0, "too_close_to_tell": 3}}, "all methods": {"on_each_member's_sign": {"agree": 0, "disagree": 3, "too_close_to_tell": 1}, "on_each_pair's_order": {"agree": 3, "disagree": 2, "too_close_to_tell": 1}}, "HSE06-D3(BJ) against r²SCAN+rVV10": {"on_each_member's_sign": {"agree": 3, "disagree": 0, "too_close_to_tell": 1}, "on_each_pair's_order": {"agree": 4, "disagree": 0, "too_close_to_tell": 2}, "mean_difference": -0.03, "mean_absolute_difference_as_percent_of_the_mean_size": 24.5, "mean_absolute_difference_in_changes_between_members_as_percent_of_their_mean_size": 20.9}, "rev-vdW-DF2 against r²SCAN+rVV10": {"on_each_member's_sign": {"agree": 4, "disagree": 0}, "on_each_pair's_order": {"agree": 3, "disagree": 0, "too_close_to_tell": 3}, "mean_difference": 0.0075, "mean_absolute_difference_as_percent_of_the_mean_size": 14.3, "mean_absolute_difference_in_changes_between_members_as_percent_of_their_mean_size": 31.3}, "RPBE against r²SCAN+rVV10": {"on_each_member's_sign": {"agree": 1, "disagree": 3}, "on_each_pair's_order": {"agree": 3, "disagree": 2, "too_close_to_tell": 1}, "mean_difference": 0.397, "mean_absolute_difference_as_percent_of_the_mean_size": 324.5, "mean_absolute_difference_in_changes_between_members_as_percent_of_their_mean_size": 201.5}}}]}